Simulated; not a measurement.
{"formula": "La2YGe2", "space_group": "P4/mbm", "property": "Bader charges", "method": {"name": "r²SCAN, with Bader's analysis of the density", "program": "our DFT code", "known_error": "In our tests on over 100 crystals, our DFT code's and VASP's mean charges of an element differed by 0.01 e in the median, and by about 0.3 e at most, in perchlorates, where our DFT code's match a calculation with all the electrons."}, "notes": ["A Bader charge is not an oxidation state: in a salt it's usually smaller, and in an alloy it also counts how the atoms share the space.", "Our own script averages the atoms' charges, and gives any maximum of the density on a bond between two like atoms of a non-metal or metalloid to those atoms.", "Electrons between the atoms, as in an electride, count as an atom's unless the density has a maximum there.", "The remaining notes are on the crystal's structure and ground state.", "r²SCAN can give a metal moments that are too large, or that the real one lacks, and can choose the wrong order."], "caution": "The crystal's structure or ground state is in some doubt; see the notes after the results.", "values": {"mean_charges_e": {"La": 1.29, "Y": 1.19, "Ge": -1.88}, "mean_basin_volumes_Å3": {"La": 24.5, "Y": 24.0, "Ge": 33.7}}, "structure": {"cell": {"a": 8.15, "c": 4.227}, "sites": [["La", "4g", 0.1386, 0.6386, 0], ["Y", "2b", 0, 0, 0.5], ["Ge", "4h", 0.3327, 0.8327, 0.5]], "relaxed_in": "r²SCAN", "starting_structure": "a calculated one from the Alexandria database"}, "ground_state": {"method": "r²SCAN", "program": "our DFT code", "energy_above_hull_meV_per_atom": 39, "magnetic_order": "ferromagnetic", "kind_of_order_is_decided_in_this_method": false}, "notes_on_the_results": {"notes": ["The remaining notes are on the crystal's structure and ground state.", "The magnetic order is undecided, since the lowest states are too close to rank with confidence."]}, "run_times": {"this_property": ["Our DFT code, r²SCAN single point with Bader charges (10 atoms, 288 k-points, spin-polarised): 2.6 min on 4 vCPUs (AMD EPYC)."]}}